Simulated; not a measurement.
{"formula": "Sr2YFe2AlO7", "space_group": "Ima2", "property": "Bader charges", "method": {"name": "r²SCAN+U (U = 2.5 eV on Fe), with Bader's analysis of the density", "program": "our DFT code", "known_error": "In our tests on over 100 crystals, our DFT code's and VASP's mean charges of an element differed by 0.01 e in the median, and by about 0.3 e at most, in perchlorates, where our DFT code's match a calculation with all the electrons."}, "notes": ["Sites are numbered by element in the order of the structure's list, and are given only where an element's atoms differ by 0.05 e or more.", "A Bader charge is not an oxidation state: in a salt it's usually smaller, and in an alloy it also counts how the atoms share the space.", "Our own script averages the atoms' charges, and gives any maximum of the density on a bond between two like atoms of a non-metal or metalloid to those atoms.", "The remaining notes are on the crystal's structure and ground state.", "In our tests on oxides, the gap in r²SCAN with a U missed measured ones by 0.5 eV on average, and was about as often too wide as too narrow.", "r²SCAN+U can choose the wrong magnetic order, or give one to a crystal that really has none."], "caution": "The crystal's structure or ground state is in some doubt; see the notes after the results.", "values": {"mean_charges_e": {"Sr": 1.6, "Y": 2.2, "Fe": 1.35, "Al": 2.55, "O": -1.52}, "charges_of_unlike_sites_e": {"O1": -1.7, "O2": -1.43, "O3": -1.43, "O4": -1.61}, "mean_basin_volumes_Å3": {"Sr": 16.7, "Y": 12.6, "Fe": 10.6, "Al": 3.6, "O": 14.8}}, "structure": {"cell": {"a": 21.856, "b": 5.763, "c": 5.529}, "sites": [["Sr", "8c", 0.1558, 0.0207, 0], ["Y", "4a", 0, 0, 0.0243], ["Fe", "8c", 0.0812, 0.5049, 1.0072], ["Al", "4b", 0.25, 0.5719, 0.0086], ["O", "4b", 0.25, 0.6803, 0.3119], ["O", "8c", 0.063, 0.2017, 0.7775], ["O", "8c", 0.0724, 0.7037, 0.7208], ["O", "8c", 0.1806, 0.0693, 0.4604]], "relaxed_in": "r²SCAN+U (U = 2.5 eV on Fe)", "starting_structure": "a calculated one from the Materials Project"}, "ground_state": {"method": "r²SCAN+U", "program": "our DFT code", "energy_above_hull_meV_per_atom": 62, "magnetic_order": "antiferromagnetic"}, "notes_on_the_results": {"notes": ["The remaining notes are on the crystal's structure and ground state.", "The lowest calculated mixture of competing phases rests on the fitted energy of Fe, with which that metal's compounds are usually off by 0.1 eV for each of its atoms, and seldom by over 0.3. Alloys and other metal-rich compounds of Fe are left out in r²SCAN+U, and one of them might lower the mixture."]}, "run_times": {"this_property": ["Our DFT code, r²SCAN+U single point with Bader charges (26 atoms, 147 k-points, spin-polarised): 1.9 min on 16 vCPUs (AMD EPYC)."]}}